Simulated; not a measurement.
{"title": "NF₃ breaking the Si–Si dimer bond of (*Si)₂(*SiCl)SiCl, on Si(100)-(2×1), with one Cl on each dimer atom", "sort": "cleavage of a dimer bond", "process": "chemical etching, by neutral molecules or atoms in a vacuum, with no ions, light or solvent", "equation": "(*Si)₂(*SiCl)SiCl + NF₃(g) → (*Si)₂SiClF + *SiCl(NF₂)", "notation": "A star marks an atom that is bound to the rest of the solid, a dot a dangling bond, and (g) one molecule or atom in the gas.", "surface": "Si(100)-(2×1), with one Cl on each dimer atom.", "molecules": ["NF₃, nitrogen trifluoride"], "series": [{"series": "A molecule breaks one of a surface atom's bonds (the proton's relay: none; the surface: Si(100)-(2×1), with one Cl on each dimer atom; the site: 1; the bond: to *SiCl (a dimer bond); the atom's end groups: Cl; the atom's bonds to the solid: 3)", "what_changes": "the etchant", "here": "NF₃"}, {"series": "A molecule breaks one of a surface atom's bonds (the etchant: NF₃; the proton's relay: none; the surface: Si(100)-(2×1), with one Cl on each dimer atom; the site: 1; the atom's end groups: Cl; the atom's bonds to the solid: 3; the kind of bond: one to the solid)", "what_changes": "the bond", "here": "to *SiCl (a dimer bond)"}, {"series": "A molecule breaks one of a surface atom's bonds (the etchant: NF₃; the proton's relay: none; the atom's end groups: Cl; the atom's bonds to the solid: 3; the kind of bond: one to the solid)", "what_changes": "the surface and its site, and where an atom has unlike bonds the one that breaks", "here": "Si(100)-(2×1), with one Cl on each dimer atom; site 1; (*Si)₂(*SiCl)SiCl; bond to *SiCl (a dimer bond)"}], "method": {"slab": "The slab was cut from the bulk crystal, with 7 atomic layers and an H-capped back. The lowest 2 layers and their H are held. For this record DFT relaxed all but the 32 held atoms of the slab's 80 (Si₅₆H₁₆Cl₈), in a periodic cell of 10.87 by 10.87 Å at 90° (1.18 nm²) that is 27.5 Å high. The cell's sides and the held atoms' places were set beforehand, with our DFT code, another plane-wave PAW code.", "dft": "Plane-wave PAW DFT in VASP 6.6.1, with a cutoff of 500 eV, a 2×2 mesh of k-points shifted from Γ by 0.5 and 0.5 of a step, Gaussian smearing of 0.01 eV and a dipole correction. Each gas is one molecule in a box, at the same cutoff. The PAW datasets are VASP's Cl_h, F_GW_new, H_GW, N_GW_new and Si, whose projectors are applied in real space on slabs. Structures were converged on r²SCAN+rVV10's own forces, to 0.03 eV/Å unless a doubt says otherwise, by our optimiser, in which a learned potential only chooses the next point. A few later relaxations took BFGS steps instead. Each energy is then a single point from a fresh start, with its total moment held at a whole number. Where a closed shell on a slab had orbitals that polarise easily, or a narrow gap, a start with opposed moments was tried too, and a triplet if that won, if the gap was narrow or, in r²SCAN+rVV10, if one atom had filled and empty levels close together. A molecule with a small gap was tried at other total moments. Other methods began from r²SCAN+rVV10's moments, and on a slab kept an open shell's total. The lowest state is given, and that search can miss a lower one. The values in HSE06-D3(BJ), rev-vdW-DF2 and RPBE are such single points on r²SCAN+rVV10's structures, and not those methods' own minima or saddles. RPBE has no dispersion term, so can put a state that dispersion binds, as it does a large adsorbed molecule, far too high. Short launches in RPBE start each run, seed its spins, and print the charges of r²SCAN+rVV10's orbitals, which they then hold still. Their energies and forces, of which VASP can warn, aren't used. HSE06's exact exchange is on VASP's coarser grid (PRECFOCK = Fast), which by an estimate puts about 1% of such cases off by 0.02 to 0.05 eV, or over 10% of a small value.", "search": "Paths were searched with the potential PET-MAD (PET-MAD-S 1.6, learned from r²SCAN without spin), with D3(BJ) added. From 1 choice of reacting atoms it relaxed 112 poses with the bonds half made, tried to climb from 16 of them to saddles, and drove the bonds from 10 other starts, and found 13 paths, repeats included. 4 of the lowest paths were then tried in DFT. The record gives one that runs downhill from the gas if there is one, and otherwise the lowest, preferring those without side reactions. Each saddle has a negative curvature in DFT, and was followed down on both sides. A lower path, or another reaction altogether, may exist. Any barrier between the gas and the path's start wasn't searched for in DFT. Beside those counts, a second search from 37 new starts, with another learned potential, offered DFT no further path. Paths that begin after some other reaction were refused. The lowest product was also sought by a second search, from new starts.", "clusters": "A value “on a cluster” is the slab's in HSE06-D3(BJ), plus the named method's less HSE06-D3(BJ)'s on H18Cl2F3NSi13, which is cut from each structure around the reacting atoms, with H on its 18 cut bonds. A gas is its own cluster. Those runs are PySCF's, all-electron and scalar-relativistic (X2C), with density fitting and no counterpoise correction. The functionals are in x2c-TZVPPall with added diffuse functions, and the VV10 and rVV10 terms are evaluated on densities that were converged without them. Whatever the cluster leaves out, such as most of a molecule's binding by dispersion, stays the hybrid's. As a test of the cut, the change from r²SCAN+rVV10 to HSE06-D3(BJ) in the reaction energy differs by 0.02 eV between cluster and slab, or 1% of that value. In six steps of deposition, ωB97M-V's values on a cluster lay a mean 0.07 eV (6%) from its values on the whole slab in our DFT code, mostly binding more, and 0.19 eV (25%) for one adsorption.", "zero_point_terms": "They are harmonic, from the vibrations of 12 atoms at and around the reacting bonds, with all the others held. DFT's are from central differences of 0.03 Å, which soften the turning of an X–H, so that a free H₂'s or HF's reads up to about 200i cm⁻¹. "}, "known_errors": ["Where 17 saddles from the same search were set against experiments, mostly for small molecules on silicon and metals, r²SCAN+rVV10's energy from the gas was off by 0.38 eV on average (70% of their mean size), and too low in 16. Against seven measured activation energies of eliminations from silanes, halodisilanes and germanes in the gas, r²SCAN+rVV10 with zero-point terms was off by 0.18 eV on average (8%), and missed our mark on the changes between like reactions (0.28 eV off, or about 100% of their mean size). On those molecules ωB97M-V (7%) and CCSD(T) (5%) met our marks. The highest step of one atom's removal didn't predict the measured activation energies of eight whole etches of Si and SiO₂, and missed our mark. Three of those, all by halogens or their atoms, had a stage for which no path to a stable product was found, and the other five were off by 0.8 eV on average (about 80%). These checks, and any counts of repeated searches, are from calculations in our DFT code, another code. The quickest 26 of 28 steps that were searched afresh in both codes had the same sort of outcome, though in one a search found only a part of the path. Their r²SCAN+rVV10 barriers and other energies differed by a mean 0.018 eV (under 2%), and by at most 0.05 eV but for two reaction energies (0.13 and 0.28 eV), whose searches probably found different products. The other 2 weren't compared.", "In a random 44 steps with a whole barrier, a harder search from another seed moved that by a mean 0.04 eV (3%), and lowered no highest saddle by over 0.05 eV, but in two it found only a barrier 0.3 or 0.5 eV (5 or 48%) higher. Of eight with a partial or stray path, it lowered one by 1.05 eV (75% of those barriers' mean). Of 11 with no barrier, it gave a saddle in one. ", "Energies are electronic ones, extrapolated to no smearing, with no zero-point, thermal or entropy terms and no spin–orbit coupling. They hold for this slab and coverage, and the slab's size wasn't varied for this case."], "doubts": ["In this step both of the molecule's halves form new bonds. A step in which one atom is taken and the rest escapes as a radical wasn't searched, and may be easier.", "Some of these results are doubtful; see the notes after them."], "reacting_bonds": {"mechanism_searched": "The reacting Si atom gains F, and the Si atom from which it parts gains NF₂.", "site_and_mechanism": "directly", "bonds_to_form": ["Si49–F82", "Si52–N81"], "bonds_to_break": ["F82–N81", "Si49–Si52"]}, "outcome": "Three saddles were found on the path.", "values": [{"quantity": "barrier", "definition": "The energy of saddle 1 less that of the path's start. It's the path's largest rise from a minimum to a later saddle.", "eV": {"r²SCAN+rVV10": 0.71, "HSE06-D3(BJ)": 1.24, "rev-vdW-DF2": 0.54, "RPBE": 1.17, "ωB97M-V on a cluster": null}, "agreement": "The slab's 3 methods with dispersion span 0.70 eV, or 99% of r²SCAN+rVV10's value.", "zero_point_term_to_add_eV": {"r²SCAN+rVV10": -0.04}}, {"quantity": "saddle's energy from the gas", "definition": "The energy of saddle 1 less that of the reactants apart. It's negative where the saddle lies below the gas's level.", "eV": {"r²SCAN+rVV10": 0.57, "HSE06-D3(BJ)": 1.15, "rev-vdW-DF2": 0.43, "RPBE": 1.25, "ωB97M-V on a cluster": null}, "agreement": "The slab's 3 methods with dispersion agree on the sign, and span 0.72 eV, or 126% of r²SCAN+rVV10's value. RPBE, without dispersion, has the same sign as r²SCAN+rVV10.", "zero_point_term_to_add_eV": {"r²SCAN+rVV10": -0.03}}, {"quantity": "reverse barrier", "definition": "The energy of saddle 1 less that of the path's end. It's the largest such rise on the way back from the path's end.", "eV": {"r²SCAN+rVV10": 2.66, "HSE06-D3(BJ)": 2.98, "rev-vdW-DF2": 2.33, "RPBE": 1.86, "ωB97M-V on a cluster": null}, "agreement": "The slab's 3 methods with dispersion span 0.65 eV, or 24% of r²SCAN+rVV10's value.", "zero_point_term_to_add_eV": {"r²SCAN+rVV10": -0.06}}, {"quantity": "largest rise", "definition": "Each method's own largest rise from one state to a later one, between the reactants and the products, among the states that it calculated. In r²SCAN+rVV10 it's from the path's start to saddle 1.", "eV": {"r²SCAN+rVV10": 0.71, "HSE06-D3(BJ)": 1.24, "rev-vdW-DF2": 0.54, "RPBE": 1.25, "ωB97M-V on a cluster": null}, "agreement": "The slab's 3 methods with dispersion span 0.70 eV, or 99% of r²SCAN+rVV10's value.", "zero_point_term_to_add_eV": {"r²SCAN+rVV10": -0.04}}, {"quantity": "adsorption energy", "definition": "The energy of the path's start less that of the reactants apart. It's negative where the gas binds, before it reacts. Only places near the reacting sites were searched.", "eV": {"r²SCAN+rVV10": -0.14, "HSE06-D3(BJ)": -0.09, "rev-vdW-DF2": -0.11, "RPBE": 0.08, "ωB97M-V on a cluster": -0.1}, "agreement": "The slab's 3 methods with dispersion agree on the sign, and span 0.05 eV, or 36% of r²SCAN+rVV10's value. RPBE, without dispersion, has the opposite sign to r²SCAN+rVV10.", "zero_point_term_to_add_eV": {"r²SCAN+rVV10": 0.01}}, {"quantity": "reaction energy", "definition": "The energy of the path's end less that of the reactants apart. It's negative where the step releases energy. The product is the minimum in which this path ends, and may not be the lowest.", "eV": {"r²SCAN+rVV10": -2.09, "HSE06-D3(BJ)": -1.83, "rev-vdW-DF2": -1.91, "RPBE": -0.61, "ωB97M-V on a cluster": -2.3}, "agreement": "The slab's 3 methods with dispersion agree on the sign, and span 0.26 eV, or 12% of r²SCAN+rVV10's value. RPBE, without dispersion, has the same sign as r²SCAN+rVV10.", "zero_point_term_to_add_eV": {"r²SCAN+rVV10": 0.03}}, {"quantity": "reaction energy to the lowest product found", "definition": "The same equation's energy, to the lowest product found, which was built from another form of it by exchanging the places of unlike groups on one or two atoms, and relaxed by DFT. No path to that product was calculated. This case's series take this value. Its route or site: directly. In it Si49 is bonded to F82, Cl73, Si41 and Si48; Si52 is bonded to N81, Cl76, Si44 and Si43; N81 is bonded to F84, F83 and Si52; F82 is bonded to Si49.", "eV": {"r²SCAN+rVV10": -2.75, "HSE06-D3(BJ)": -2.4, "rev-vdW-DF2": -2.48, "RPBE": -1.09}, "agreement": "The slab's 3 methods with dispersion agree on the sign, and span 0.35 eV, or 13% of r²SCAN+rVV10's value. RPBE, without dispersion, has the same sign as r²SCAN+rVV10."}], "notes": ["Where two minima follow each other on the path, the saddle between them wasn't located. They can differ in conformation or in bonding.", "ωB97M-V on a cluster gave no energy for saddle 1, intermediate 1, saddle 2, intermediate 3 and saddle 3. A closed shell or a doublet on the cluster can't stand for the slab's spin."], "states": {"about": "All of these are r²SCAN+rVV10's, unless a key names another method. An atom's number is its place in the cell, and a bonded neighbour is any atom within about 1.3 times the sum of the covalent radii, which at a saddle can be a mere contact. Energies count from the surface before the step, with any arriving gas far away. An imaginary wavenumber is from DFT's curvature along a direction that the optimiser's model gave, so its size is roughly a lower limit. An atom's moment is that within its Voronoi cell. A slab's gap and edges are those of the whole thin slab at its k-points, surface states and underside included, so they aren't the material's own. Those points omit Γ, so they can overstate even the slab's gap, and serve only to compare states. Where a molecule has no bound empty level, its LUMO is a state of its box. The dipole is the whole cell's, and is positive where its positive end is on top. Bader's charges are left out where their basins were doubtful, and on a slab with covalent bonds between like atoms, where their signs can mislead. Hirshfeld's are on another scale, and are usually several times smaller. ", "in_order": [{"state": "the surface before the step", "is": "a minimum", "lengths_Å": {"Si49–Si52": 2.42}, "bonded_neighbours_Å": {"Si49": "Cl73 2.06, Si41 2.35, Si48 2.35, Si52 2.42", "Si52": "Cl76 2.06, Si44 2.35, Si43 2.35, Si49 2.42"}, "hirshfeld_charges_e": {"Si49": 0.1, "Si52": 0.1}, "gap_eV": {"r²SCAN+rVV10": 1.51, "HSE06-D3(BJ)": 1.95}, "band_edges_from_the_vacuum_eV": {"r²SCAN+rVV10": {"highest_filled": -6.21, "lowest_empty": -4.71}, "HSE06-D3(BJ)": {"highest_filled": -6.55, "lowest_empty": -4.6}}, "dipole_e_Å": -0.65}, {"state": "the arriving gas", "is": "a molecule of NF₃", "lengths_Å": {"F82–N81": 1.38}, "bonded_neighbours_Å": {"N81": "F84 1.38, F83 1.38, F82 1.38", "F82": "N81 1.38"}, "hirshfeld_charges_e": {"N81": 0.21, "F82": -0.07}, "homo_lumo_gap_eV": {"r²SCAN+rVV10": 8.01, "HSE06-D3(BJ)": 9.67}}, {"state": "the path's start", "is": "a minimum", "energy_eV": -0.14, "lengths_Å": {"Si49–F82": 4.5, "Si52–N81": 5.66, "F82–N81": 1.38, "Si49–Si52": 2.42}, "bonded_neighbours_Å": {"Si49": "Cl73 2.06, Si41 2.35, Si48 2.35, Si52 2.42", "Si52": "Cl76 2.06, Si43 2.36, Si44 2.36, Si49 2.42", "N81": "F82 1.38, F83 1.38, F84 1.39", "F82": "N81 1.38"}, "hirshfeld_charges_e": {"Si49": 0.1, "Si52": 0.1, "N81": 0.2, "F82": -0.07}, "gap_eV": {"r²SCAN+rVV10": 1.51, "HSE06-D3(BJ)": 1.95}, "dipole_e_Å": -0.67}, {"state": "saddle 1", "is": "a saddle", "energy_eV": 0.57, "lengths_Å": {"Si49–F82": 2.53, "Si52–N81": 3.96, "F82–N81": 1.83, "Si49–Si52": 2.47}, "angles_deg": {"N81–F82–Si49": 141, "Si52–Si49–F82": 55, "F82–N81–Si52": 19, "Si49–Si52–N81": 76}, "imaginary_wavenumber_per_cm": 290, "bonded_neighbours_Å": {"Si49": "Cl73 2.06, Si41 2.36, Si48 2.36, Si52 2.47", "Si52": "Cl76 2.06, Si44 2.36, Si43 2.40, Si49 2.47", "N81": "F84 1.34, F83 1.34", "F82": "none"}, "hirshfeld_charges_e": {"Si49": 0.12, "Si52": 0.12, "N81": 0.19, "F82": -0.18}, "moments_muB": {"cell": 0.0, "N81": 0.2}, "gap_eV": {"r²SCAN+rVV10": 0.33, "HSE06-D3(BJ)": 0.68}, "dipole_e_Å": -0.45}, {"state": "intermediate 1", "is": "a minimum", "energy_eV": -0.92, "lengths_Å": {"Si49–F82": 2.91, "Si52–N81": 4.27, "F82–N81": 2.83, "Si49–Si52": 2.4}, "bonded_neighbours_Å": {"Si49": "Cl73 2.06, Si48 2.33, Si41 2.37, Si52 2.40", "Si52": "F82 1.63, Cl76 2.06, Si44 2.38, Si49 2.40", "N81": "F83 1.36, F84 1.36", "F82": "Si52 1.63"}, "hirshfeld_charges_e": {"Si49": 0.1, "Si52": 0.21, "N81": 0.11, "F82": -0.18}, "moments_muB": {"cell": 0.0, "N81": 0.79, "Si43": -0.52}, "gap_eV": {"r²SCAN+rVV10": 0.69, "HSE06-D3(BJ)": 1.03}, "dipole_e_Å": -0.7, "other_bonds_since_the_reactants": "Si52–F82 formed, and Si43–Si52 parted"}, {"state": "saddle 2", "is": "a saddle", "lengths_Å": {"Si49–F82": 2.74, "Si52–N81": 3.84, "F82–N81": 2.48, "Si49–Si52": 2.68}, "angles_deg": {"N81–F82–Si49": 148, "Si52–Si49–F82": 35, "F82–N81–Si52": 17, "Si49–Si52–N81": 99}, "bonded_neighbours_Å": {"Si49": "Cl73 2.05, Si48 2.33, Si41 2.36, Si52 2.68", "Si52": "F82 1.65, Cl76 2.12, Si44 2.34, Si43 2.47, Si49 2.68", "N81": "F84 1.35, F83 1.35", "F82": "Si52 1.65"}, "hirshfeld_charges_e": {"Si49": 0.13, "Si52": 0.18, "N81": 0.11, "F82": -0.18}, "moments_muB": {"cell": 0.0, "N81": 0.77, "Si49": -0.27, "Si43": -0.16}, "gap_eV": {"r²SCAN+rVV10": 0.43, "HSE06-D3(BJ)": 0.81}, "dipole_e_Å": -0.73}, {"state": "intermediate 2", "is": "a minimum", "energy_eV": -0.87, "lengths_Å": {"Si49–F82": 1.82, "Si52–N81": 4.07, "F82–N81": 3.13, "Si49–Si52": 3.41}, "other_bonds_since_the_reactants": "Si52–F82 formed"}, {"state": "intermediate 3", "is": "a minimum", "energy_eV": -0.93, "lengths_Å": {"Si49–F82": 1.62, "Si52–N81": 4.22, "F82–N81": 3.74, "Si49–Si52": 2.4}, "bonded_neighbours_Å": {"Si49": "F82 1.62, Cl73 2.06, Si41 2.38, Si52 2.40", "Si52": "Cl76 2.06, Si43 2.34, Si44 2.37, Si49 2.40", "N81": "F84 1.36, F83 1.36", "F82": "Si49 1.62"}, "hirshfeld_charges_e": {"Si49": 0.22, "Si52": 0.1, "N81": 0.11, "F82": -0.18}, "moments_muB": {"cell": 0.0, "N81": 0.79, "Si48": -0.53}, "gap_eV": {"r²SCAN+rVV10": 0.73, "HSE06-D3(BJ)": 1.06}, "dipole_e_Å": -0.69, "other_bonds_since_the_reactants": "Si48–Si49 parted"}, {"state": "saddle 3", "is": "a saddle", "lengths_Å": {"Si49–F82": 1.64, "Si52–N81": 3.33, "F82–N81": 2.7, "Si49–Si52": 2.55}, "angles_deg": {"N81–F82–Si49": 81, "Si52–Si49–F82": 82, "F82–N81–Si52": 55, "Si49–Si52–N81": 58}, "bonded_neighbours_Å": {"Si49": "F82 1.64, Cl73 2.09, Si41 2.37, Si52 2.55, Si48 2.67", "Si52": "Cl76 2.05, Si43 2.33, Si44 2.40, Si49 2.55", "N81": "F84 1.35, F83 1.36", "F82": "Si49 1.64"}, "hirshfeld_charges_e": {"Si49": 0.18, "Si52": 0.11, "N81": 0.12, "F82": -0.19}, "moments_muB": {"cell": 0.0, "N81": 0.75, "Si48": -0.32}, "gap_eV": {"r²SCAN+rVV10": 0.33, "HSE06-D3(BJ)": 0.67}, "dipole_e_Å": -0.65}, {"state": "the path's end", "is": "a minimum", "energy_eV": -2.09, "lengths_Å": {"Si49–F82": 1.64, "Si52–N81": 1.89, "F82–N81": 2.32, "Si49–Si52": 3.79}, "bonded_neighbours_Å": {"Si49": "F82 1.64, Cl73 2.02, Si48 2.34, Si41 2.34", "Si52": "N81 1.89, Cl76 2.06, F82 2.16, Si44 2.36, Si43 2.37", "N81": "F83 1.39, F84 1.44, Si52 1.89", "F82": "Si49 1.64, Si52 2.16"}, "hirshfeld_charges_e": {"Si49": 0.24, "Si52": 0.19, "N81": -0.01, "F82": -0.11}, "gap_eV": {"r²SCAN+rVV10": 1.51, "HSE06-D3(BJ)": 1.97}, "dipole_e_Å": -0.75, "other_bonds_since_the_reactants": "Si52–F82 formed"}]}, "structures": {"about": "Positions in Å of the reacting groups and the atoms that hold them, with the vacuum along +z. The minima and saddles are r²SCAN+rVV10's. The slab is periodic in its plane, so two bonded atoms may be printed a cell apart.", "the path's start": "Si41 4.14 6.73 13.72; Si43 4.01 1.43 13.72; Si44 6.72 4.14 13.72; Si48 1.42 4.01 13.72; Si49 3.22 4.94 14.93; Si52 4.93 3.22 14.93; Cl73 2.70 5.45 16.85; Cl76 5.42 2.73 16.87; N81 6.26 5.98 19.69; F82 5.25 5.46 18.91; F83 5.61 6.16 20.90; F84 7.02 4.86 19.95", "saddle 1": "Si41 4.15 6.72 13.76; Si43 4.01 1.47 13.71; Si44 6.74 4.14 13.76; Si48 1.43 3.99 13.69; Si49 3.17 4.95 14.97; Si52 4.96 3.24 15.03; Cl73 2.25 5.52 16.72; Cl76 5.50 2.14 16.68; N81 5.70 5.52 18.17; F82 5.19 5.01 16.49; F83 4.50 5.76 18.70; F84 6.02 4.32 18.67", "saddle 2": "Si41 4.16 6.70 13.73; Si43 3.97 1.50 13.72; Si44 6.75 4.15 13.70; Si48 1.37 3.98 13.68; Si49 3.13 4.92 14.89; Si52 5.15 3.17 15.11; Cl73 2.50 5.48 16.76; Cl76 6.06 1.49 16.02; N81 6.04 3.73 18.80; F82 5.17 4.05 16.50; F83 4.92 3.05 19.14; F84 6.95 2.75 18.62", "saddle 3": "Si41 4.15 6.77 13.70; Si43 3.96 1.36 13.69; Si44 6.64 4.16 13.74; Si48 1.53 3.98 13.74; Si49 3.42 5.13 15.24; Si52 4.90 3.07 14.97; Cl73 1.72 5.82 16.24; Cl76 5.86 2.30 16.62; N81 3.18 3.63 17.77; F82 4.54 5.51 16.38; F83 2.99 2.33 18.11; F84 4.21 4.00 18.56", "the path's end": "Si41 4.11 6.88 13.67; Si43 4.06 1.36 13.79; Si44 6.73 4.13 13.75; Si48 1.30 4.01 13.69; Si49 2.82 5.35 14.87; Si52 5.50 2.68 15.15; Cl73 2.43 5.70 16.82; Cl76 7.15 1.74 15.94; N81 4.59 2.99 16.77; F82 4.05 4.26 14.91; F83 4.97 1.99 17.67; F84 5.27 4.14 17.29"}, "notes_on_the_results": {"doubts": ["By intermediate 1, Si43–Si52 parted too. The equation doesn't show that, and the energies include it.", "By intermediate 3, Si48–Si49 parted too. The equation doesn't show that, and the energies include it.", "A lower electronic state turned up at intermediate 1, intermediate 2 and intermediate 3, and was relaxed there. The path itself was followed in a higher one.", "Another proposed path, which might be lower, came to nothing in DFT. The path has a hump, at which no saddle was found.", "In intermediate 2 the slab has no gap over its k-points, as where a carrier spreads through it, so its total moment is only the one that was imposed. ", "The single point of saddle 1 has a force of 0.24 eV/Å, where the run that made its structure had 0.03. That run had no spin, and the single point has moments.", "The single point of saddle 2, whose energy is the one used, lies 0.70 eV below the run that made its structure, so the two are probably in different electronic states.", "The single point of saddle 3, whose energy is the one used, lies 0.60 eV below the run that made its structure, so the two are probably in different electronic states."]}, "run_times": ["search for the step's paths with the learned potential PET-MAD and D3(BJ) (84 atoms): 2,472 s on 16 vCPUs (AMD EPYC).", "starts for a second search with the learned potential PET-MAD and D3(BJ) (84 atoms): 284 s on 8 vCPUs (AMD EPYC).", "searches for saddles and their ends with a learned potential, and not DFT (84 atoms): 156 s on one shared H100.", "search for the lowest product with the learned potential PET-MAD and D3(BJ) (84 atoms): 155 s on 16 vCPUs (Intel Xeon).", "first guesses at the step's saddles with the learned potential PET-MAD and D3(BJ) (84 atoms): 184 s on 16 vCPUs (Intel Xeon).", "relaxations with a learned potential, and not DFT (84 atoms): 40 s on one shared H100.", "checks of the proposed structures with the learned potential PET-MAD and D3(BJ) (84 atoms): 23 s on 8 vCPUs (AMD EPYC).", "single points of a molecule or a capped cluster in HSE06-D3(BJ), ωB97M-V, r²SCAN+rVV10, in a triple-zeta basis, in PySCF (33 atoms): 574 s on 16 vCPUs (Intel Xeon).", "single points of a molecule or a capped cluster in HSE06-D3(BJ), ωB97M-V, r²SCAN+rVV10, in a triple-zeta basis, in PySCF (4 atoms): 16 s on 8 vCPUs (Intel Xeon).", "single points of a molecule or a capped cluster in HSE06-D3(BJ), ωB97M-V, r²SCAN+rVV10, in a triple-zeta basis, in PySCF, 2 runs (37 atoms): 379 to 481 s each on 32 vCPUs (AMD EPYC)."]}